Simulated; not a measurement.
{"material": "A monolayer of SnS, of SnS's type, at −2% strain along x (with y held)", "series": ["A monolayer of SnS: the strain along x (with y held) changes"], "method": "Plane-wave PAW DFT in VASP, with static nuclei and a dipole correction, for a free-standing layer. It's relaxed in r²SCAN+rVV10 at 500 eV and 10×10 k-points, and everything is relaxed again in each of r²SCAN, PBEsol and LDA. The strain is from each method's own relaxed lattice (positive is tensile), and is held. No larger cell was tried, so an antipolar or other form could lie lower. HSE06 gives single points on the r²SCAN+rVV10 structures, at 350 eV and 8×8 k-points. Levels are generalised Kohn–Sham ones, on the mesh and the lines of symmetry, or for HSE06 on its mesh and at the main method's edges and valleys. Spin–orbit coupling is left out unless it's named, and starts with spin were tried in r²SCAN+rVV10. The layer's type of structure is assumed, and it may never have been made in that form. The polar form is tested by shaking it and relaxing it again without symmetry, in one cell. A reversal is the same in every cell, on the polar form's lattice. Its path is a climbing-image elastic band without symmetry, by way of the lowest of several forms that lie midway between the polarities. Any other of those that lies under that band's top gets a band too, and the lowest top, to within 1%, is the barrier. It's tested for a lower way beside it, by its curvatures or, if it's a midway form, by a shake. HSE06's barrier is only the highest of its energies at the summits and wells of r²SCAN+rVV10's path, and not its own saddle's. Real layers switch by nuclei and moving walls, so the barrier gives no coercive field or Curie temperature. The FFT grids are set by hand, so that compared runs share them, and VASP warns wherever one is under its accurate size.", "definitions": "The layer has two puckered planes, in a rectangular cell of 4 atoms. Its polar shift is the metals' along x (armchair), against the chalcogens that they face across the layer. The polarisation is the dipole per area, from Berry phases on the straight way from no shift, and the effective charge is a metal's share of that dipole over the shift. The barrier is the top of the path over the polar form, with that form's lattice held.", "known_errors": ["Against measurements, r²SCAN+rVV10's mean absolute error, as a share of their mean, is 0.4% for lattice constants (16 values; 8% in changes between like cases, with 15 of 16 the right way; mark met); 21% for polar displacements in the types of NbOI₂ and CuInP₂S₆ (8 values, mostly too low; 33% in changes between like cases, with 5 of 5 the right way; mark missed); 5% for the metals' pairing in NbOI₂'s type (3 values, mostly too high; 16% in changes between like cases, with 3 of 3 the right way; mark met); and it's right on whether one cell is polar, antipolar or centred for 17 of 17 compounds (mark met). The marks are our own, and were set beforehand. Nearly all those measurements are of bulk crystals, and some at room temperature. They don't include the lattices of SnS, SnSe, GeS or GeSe, on which the methods differ far more.", "Polarisations and barriers weren't checked against measurements. In an early sample of these monolayers, r²SCAN+rVV10's barriers differ from the RPA's by 4.6% (4 cases, mostly above, and 8% at worst). A barrier depends steeply on the lattice. Repeats with other shakes and four times the search found no lower form, and moved the relaxed barriers by up to 0.2 meV a cell in SnS, GeSe and In₂Se₃, and 2.5 meV (0.9%) in CuInP₂S₆.", "In an early sample, Quantum ESPRESSO differs from VASP by 0.1% (2 cases, mostly below, and 0.8% at worst) in the polarisation, and 3.0% (2 cases, and 47% at worst) in the barrier. Each such percentage is the sum of the differences' sizes over the sum of the values'. A later case can differ by more than the sample's worst.", "Band edges and gaps weren't checked against measurements. These methods' gaps, HSE06's included, are usually under a free layer's quasiparticle gap."], "doubts": ["Some of these results are doubtful; see the notes after them."], "verdict": {"r²SCAN+rVV10": "The polar form is a local minimum.", "r²SCAN": "The polar form is a local minimum.", "PBEsol": "It has no polar well of 0.1 meV a cell or more.", "LDA": "It has no polar well of 0.1 meV a cell or more.", "methods_agree_on_whether_it_has_a_stable_polar_form": "no"}, "form_relaxed_from_a_polar_start": {"r²SCAN+rVV10": {"lattice_A": [4.249, 3.965], "thickness_A": 3.0, "polar_shift_A": 0.377}, "r²SCAN": {"lattice_A": [4.395, 3.946], "thickness_A": 2.96, "polar_shift_A": 0.462}, "PBEsol": {"lattice_A": [4.006, 4.045], "thickness_A": 2.88, "polar_shift_A": 0.004}, "LDA": {"lattice_A": [3.947, 4.001], "thickness_A": 2.96, "polar_shift_A": -0.002}, "r²SCAN+rVV10_bonds_A": ["Sn: 1 S at 2.57, 2 S at 2.68, 2 S at 3.22"], "tension_along_x_and_y_N_per_m": {"r²SCAN+rVV10": [-0.31, -0.33], "r²SCAN": [-0.29, -0.34], "PBEsol": [-0.61, -0.38], "LDA": [-0.53, -0.19]}, "polarisation_pC_per_m": {"r²SCAN+rVV10": 315.0, "r²SCAN": 364.0, "HSE06": 314.0}, "effective_charge_e": {"r²SCAN+rVV10": 4.4, "r²SCAN": 4.3, "HSE06": 4.4}, "gap_eV": {"r²SCAN+rVV10": 1.805, "r²SCAN": 1.883, "PBEsol": 1.207, "PBEsol with spin–orbit coupling": 1.168, "LDA": 1.063, "HSE06": 2.188}, "valence_and_conduction_edges_against_the_vacuum_above_eV": {"r²SCAN+rVV10": [-4.863, -3.058], "r²SCAN": [-4.943, -3.059], "PBEsol": [-4.386, -3.179], "PBEsol with spin–orbit coupling": [-4.39, -3.221], "LDA": [-4.585, -3.522], "HSE06": [-5.032, -2.844]}, "their_places": {"r²SCAN+rVV10": ["Γ", "Γ"], "PBEsol with spin–orbit coupling": ["0.80 of the way from Γ to Y", "0.80 of the way from Γ to X"], "HSE06": ["Γ", "0.80 of the way from Γ to Y"]}}, "other_forms'_energies_on_that_lattice_meV_per_cell": {"with no polar shift": {"r²SCAN+rVV10": 79.9, "r²SCAN": 166.47, "PBEsol": 0.0, "LDA": 0.0, "HSE06": 74.84}, "with the shift turned along y": {"r²SCAN+rVV10": 72.1, "r²SCAN": 155.28}, "with the cell's two metals shifted opposite ways": {"r²SCAN+rVV10": 56.6, "r²SCAN": 83.92, "PBEsol": "relaxes to no shift", "LDA": "relaxes to no shift"}, "relaxed from a start with the two planes slid opposite ways, and the metals close together between the chalcogens": {"r²SCAN+rVV10": 451.29, "r²SCAN": 371.76, "PBEsol": 485.91, "LDA": 526.73}}, "reversal_with_the_lattice_held": {"barrier_meV_per_cell": {"r²SCAN+rVV10": 65.0, "r²SCAN": 122.8, "HSE06": 60.55}, "methods_agree_that_the_top_is_above_the_polar_form": "yes", "route": {"r²SCAN+rVV10": "By the form with the cell's two metals shifted opposite ways, with a top on each side of that.", "r²SCAN": "By the form with the cell's two metals shifted opposite ways, with a top on each side of that."}, "r²SCAN+rVV10_path": {"note": "The second half is the first one's image.", "distance_over_all_atoms_A": [0.0, 0.13, 0.25, 0.41, 0.54, 0.63], "energy_meV_per_cell": [0.0, 16.8, 46.0, 65.0, 59.5, 56.6], "polar_shift_A": [0.38, 0.3, 0.21, 0.09, 0.02, 0.0], "bonds_at_the_top_A": ["Sn: 1 S at 2.55, 1 S at 2.79, 1 S at 2.93, 1 S at 2.94, 1 S at 3.07", "Sn: 1 S at 2.56, 1 S at 2.72, 1 S at 2.76, 1 S at 3.12, 1 S at 3.16"], "largest_force_left_at_the_top_eV_per_A": 0.005}}, "r²SCAN+rVV10_structure_relaxed_from_a_polar_start": {"cell_A": [[4.2492, 0.0, 0.0], [0.0, 3.9647, 0.0], [0.0, 0.0, 17.0]], "fractional_positions": {"Sn": "0.0899 0.0000 0.5882; 0.5899 0.5000 0.4118", "S": "0.5010 0.5000 0.5613; 0.0010 0.0000 0.4387"}}, "notes_on_the_results": {"doubts": ["In LDA the form with slid planes has little or no gap, so its energy depends more on the k-mesh."]}, "run_times": ["r²SCAN+rVV10 relaxation in VASP, 3 runs (4 atoms): 554 to 1,069 s each on 16 vCPUs (AMD EPYC, Intel Xeon).", "r²SCAN+rVV10 relaxation in VASP, 6 runs (4 atoms): 395 to 1,038 s each on 8 vCPUs (AMD EPYC, Intel Xeon).", "r²SCAN+rVV10 single point and bands in VASP (4 atoms): 147 s on 16 vCPUs (AMD EPYC).", "r²SCAN+rVV10 elastic band in VASP, 2 runs (4 atoms): 699 to 1,952 s each on 32 vCPUs (AMD EPYC).", "r²SCAN+rVV10 Berry phases in VASP (4 atoms): 397 s on 16 vCPUs (AMD EPYC).", "r²SCAN relaxation in VASP, 6 runs (4 atoms): 218 to 597 s each on 8 vCPUs (AMD EPYC, Intel Xeon).", "r²SCAN single point and bands in VASP (4 atoms): 124 s on 16 vCPUs (AMD EPYC).", "r²SCAN relaxation in VASP, 2 runs (4 atoms): 407 to 571 s each on 16 vCPUs (AMD EPYC).", "r²SCAN elastic band in VASP (4 atoms): 1,625 s on 32 vCPUs (AMD EPYC).", "r²SCAN Berry phases in VASP (4 atoms): 311 s on 16 vCPUs (AMD EPYC).", "PBEsol relaxation in VASP, 6 runs (4 atoms): 33 to 470 s each on 8 vCPUs (AMD EPYC, Intel Xeon).", "PBEsol single point and bands in VASP (4 atoms): 170 s on 16 vCPUs (AMD EPYC).", "PBEsol single point and bands with spin–orbit coupling in VASP (4 atoms): 258 s on 32 vCPUs (AMD EPYC).", "LDA relaxation in VASP, 6 runs (4 atoms): 35 to 416 s each on 8 vCPUs (AMD EPYC, Intel Xeon).", "LDA single point and bands in VASP (4 atoms): 55 s on 16 vCPUs (AMD EPYC).", "HSE06 single point in VASP, 4 runs (4 atoms): 431 to 821 s each on 32 vCPUs (AMD EPYC).", "r²SCAN+rVV10 single points with spin in VASP (4 atoms): 397 s on 16 vCPUs (Intel Xeon).", "r²SCAN+rVV10 single points with spin in VASP (4 atoms): 449 s on 8 vCPUs (Intel Xeon).", "HSE06 Berry phases in VASP (4 atoms): 1,053 s on 16 vCPUs (AMD EPYC)."]}